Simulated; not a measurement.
{"formula": "Li2Cu2HfTe4", "space_group": "C2/m", "property": "orbital make-up of the electronic states", "method": {"name": "r²SCAN+rVV10, with Löwdin's projections of the states", "program": "our DFT code", "known_error": "In our tests on 61 crystals, our DFT code and VASP agreed within 0.05 eV on a centre and 1 point on a share nine times in ten, but another choice of orbitals often changes a share by 10 to 60% of itself, and typically moves a centre by 0.1 eV, or by 0.3 for an early metal's d and 0.7 for a metal's p."}, "notes": ["Our DFT code projects the states on free atoms' orbitals, made orthogonal by Löwdin's method, and our own script averages over energy, so counts and shares are approximate.", "A shell's centre is the mean energy of the middle 80% of its filled states, over all its element's atoms, and its marks are the means around their 10% and 90% points. Its count includes its share of the bonds, so a formally empty shell has one too.", "Energies are from the Fermi level, and states are counted down to −12 eV, or −17 for Hf 5d, Te 5s and Te 5p. A shell may have gaps between its marks, so its centre is a mean and needn't be a level. Weight in a distant band can pull a mark far out, and the centre too.", "Densities of states are of both spins, and are converged to about 5%, except beside narrow peaks and in dips. Those at the Fermi level are averaged over about 0.1 eV, so beside a steep edge they take in its tail.", "The rest of the states lies in shells that aren't named, such as most elements' outer s, or in no orbital, as between the atoms. Most metals' empty p shells aren't projected on, so their neighbours' counts and shares take in part of that weight.", "These states are calculated without spin–orbit coupling, which would split Hf 5d and Te 5p.", "The remaining notes are on the crystal's structure and ground state.", "r²SCAN+rVV10 puts Cu's and Ag's filled d levels too high, so such a compound's gap is typically 0.6 to 1.1 eV too narrow, and can close."], "structure": {"cell": {"a": 15.016, "b": 4.011, "c": 7.996, "beta": 118.57}, "sites": [["Li", "4i", 0.1299, 0, 0.691], ["Cu", "4i", 0.3135, 0, 0.013], ["Hf", "2a", 0, 0, 0], ["Te", "4i", 0.2195, 0, 0.2243], ["Te", "4i", 0.4943, 0, 0.7348]], "relaxed_in": "r²SCAN+rVV10", "starting_structure": "a calculated one from the Alexandria database"}, "values": {"filled_shells": {"Cu 3d": {"electrons_per_atom": 9.8, "centre_eV": -3.02, "lower_mark_eV": -4.1, "upper_mark_eV": -1.7}, "Hf 5d": {"electrons_per_atom": 2.9, "centre_eV": null, "lower_mark_eV": null, "upper_mark_eV": -1.4}, "Te 5s": {"electrons_per_atom": 1.8, "centre_eV": -11.81, "lower_mark_eV": -12.5, "upper_mark_eV": -8.3}, "Te 5p": {"electrons_per_atom": 4.7, "centre_eV": -3.36, "lower_mark_eV": -5.4, "upper_mark_eV": -1.2}}, "states_at_the_fermi_level_per_eV_per_atom": 0.1, "mean_states_per_eV_per_atom_in_ranges_from_the_fermi_level": {"−1.5 to 0 eV": 0.36, "−0.3 to 0 eV": 0.1, "0 to 0.3 eV": 0.089, "0 to 1.5 eV": 0.31}, "shares_at_the_fermi_level_percent": {"Te 5p": 47, "Hf 5d": 36, "Cu 3d": 12, "the rest": 5}, "states_at_the_fermi_level_per_eV_per_atom_of_its_element": {"Cu 3d": 0.058, "Hf 5d": 0.33, "Te 5s": 0.001, "Te 5p": 0.11}}, "ground_state": {"method": "r²SCAN+rVV10", "program": "our DFT code", "energy_above_hull_meV_per_atom": 66, "magnetic_order": "none"}, "notes_on_the_results": {"notes": ["Part of Hf 5d lies far down, among the s bands, which pull its lower mark down to −9.1 eV, and can pull its centre too, which comes out at −3.56 eV, so neither is given as a value.", "Within 1.5 eV of the Fermi level the density of states, per eV and atom and averaged over about 0.1 eV, is highest (0.73) at the lower end of that range. Within 1.5 eV of the Fermi level it is lowest (0.084) at +0.10 eV."]}, "run_times": {"this_property": ["Our DFT code, r²SCAN+rVV10 single point with density of states (9 atoms, 405 k-points, 2,890-point k-mesh for the density of states): 1.8 min on 16 vCPUs (Intel Xeon)."]}}